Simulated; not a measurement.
{"formula": "Mg3Ag4Al2", "space_group": "C2/m", "property": "electric field gradients and quadrupole couplings", "method": {"name": "r²SCAN", "program": "dft", "known_error": "In our tests on 74 crystals, 83 quadrupole couplings of various elements lay typically 10% from the measured ones, and within 25% four times in five, though small ones can be far off."}, "notes": ["The gradients are for atoms at rest. Vzz is the tensor's principal value of largest size. A coupling is the size of eQVzz/h, for the isotope's tabulated quadrupole moment Q (Stone, IAEA, INDC(NDS)-0833, 2021). A site's number counts its element's sites in the structure's order."], "caution": "Some of these results are doubtful; see the notes after them.", "structure": {"cell": {"a": 8.244, "b": 4.544, "c": 8.634, "beta": 95.39}, "sites": [["Mg", "2a", 0, 0, 0], ["Mg", "4i", 0.3728, 0, 0.2291], ["Ag", "4i", 0.0536, 0, 0.3399], ["Ag", "4i", 0.3131, 0, 0.8952], ["Al", "4i", 0.2681, 0, 0.5908]], "relaxed_in": "r²SCAN", "starting_structure": "a calculated one from the Alexandria database"}, "values": {"sites": {"Mg1": {"Vzz_1e21_V_per_m2": 0.42, "asymmetry": 0.01, "isotope": "25Mg", "quadrupole_coupling_size_MHz": 2.04, "highest_NQR_line_MHz": 0.613}, "Mg2": {"Vzz_1e21_V_per_m2": 0.68, "asymmetry": 0.54, "isotope": "25Mg", "quadrupole_coupling_size_MHz": 3.28, "highest_NQR_line_MHz": 0.937}, "Ag1": {"Vzz_1e21_V_per_m2": -3.23, "asymmetry": 0.43}, "Ag2": {"Vzz_1e21_V_per_m2": -2.62, "asymmetry": 0.61}, "Al": {"Vzz_1e21_V_per_m2": 1.6, "asymmetry": 0.46, "Vzz_axis": "at 65° to its shortest bond (to Ag)", "isotope": "27Al", "quadrupole_coupling_size_MHz": 5.66, "highest_NQR_line_MHz": 1.63}}}, "ground_state": {"method": "r²SCAN", "program": "dft", "energy_above_hull_meV_per_atom": 32, "magnetic_order": "none"}, "notes_on_the_results": {"notes": ["By Löwdin's projections, Al's p orbital along the axis of Vzz holds 0.97 electrons, and the two across it 1.00 each on average. These counts move charge from anions to cations, so they compare only between sites with like neighbours, and to about 0.03 electron. In our tests an imbalance of under 0.2 electron followed the gradient poorly.", "At Mg1, Mg2, Ag1 and Ag2, a coarser mesh of k-points may change the gradient by up to a quarter, or by 0.04 × 10²¹ V/m² where it is small."]}, "run_times": {"this_property": ["r²SCAN single point with electric field gradients, 2 runs (9 atoms): 16 s (1,200 k-points) and 25 s (2,592 k-points) on 16 vCPUs (AMD EPYC).", "r²SCAN single point (9 atoms, 576 k-points): 13 s on 16 vCPUs (AMD EPYC).", "Together these used 14 vCPU-minutes."]}}